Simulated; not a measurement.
{"formula": "Cs4AuI7", "space_group": "C2/m", "property": "relaxed structure and formation energy", "method": {"name": "r²SCAN+rVV10", "program": "our DFT code"}, "notes": ["A learned potential took the relaxation's first steps, and DFT finished it. No distortion of lower symmetry was looked for, except any that an order of spins or orbitals brings, so the crystal may be unstable against one.", "The values with spin–orbit coupling rest on a further run, with no atom moved. All the others leave it out. In our tests on six compounds, our DFT code and VASP differed by 0.01 eV per atom on average in the coupling's effect on the formation energy.", "The hull is built from a list of measured and predicted phases of these elements, in the same method. Most of those were relaxed by a learned potential and then loosely by DFT, which in a few left the potential's cell as it was.", "In our tests the cohesive energies of 22 transition metals missed by 0.4 eV per atom on average, and a compound carries its elements' errors in proportion.", "A label such as Cs1 counts that element's sites, in the structure's order.", "The formation energy is relative to bcc Cs, fcc Au and solid I₂.", "Our list of phases has no other structure of this formula, so none was compared."], "caution": "Some of these results are doubtful; see the notes after them.", "values": {"formation_energy_eV_per_atom": -1.172, "energy_above_hull_meV_per_atom": 80, "cohesive_energy_eV_per_atom": 2.6, "band_gap_eV": 0.0, "states_at_fermi_level_per_eV_per_atom": 0.15, "unenhanced_sommerfeld_coefficient_mJ_per_K2_per_mol_of_atoms": 0.34, "density_g_per_cm3": 4.36, "volume_Å3_per_atom": 51.31, "magnetic_order": "none", "list_of_orders": [{"order": "parallel spins", "energy_meV_per_magnetic_atom": -25}, {"order": "no moments", "energy_meV_per_magnetic_atom": 0}], "formation_energy_with_spin_orbit_eV_per_atom": -1.158, "band_gap_with_spin_orbit_eV": 0.0, "states_at_fermi_level_with_spin_orbit_per_eV_per_atom": 0.14, "dimensions_of_bonding": 3, "is_polar": false, "nearest_neighbours_Å": {"Au–I": 2.62, "I–I": 3.07, "Cs–I": 3.7}, "neighbours": {"Cs1": "7 I at 3.80 to 3.97 Å", "Cs2": "8 I (6 at 3.70 to 3.87 and 2 at 4.52 Å)", "Au": "4 I (2 at 2.62 and 2 at 3.03 Å, the nearest two 180° apart) [AuI₄, flat, with angles of 90 and 180°]", "I1": "2 Au at 3.03 Å (180° apart) and 4 Cs (2 at 3.78 and 2 at 3.92 Å)", "I2": "1 Au at 2.62 Å and 4 Cs (2 at 3.87 and 2 at 3.96 Å)", "I3": "2 I at 3.07 Å (162° apart) and 4 Cs (1 at 3.79, 1 at 3.97 and 2 at 4.52 Å)", "I4": "5 Cs at 3.70 to 3.85 Å"}, "lowest_mixture_of_other_formulas": [{"formula": "CsI", "space_group": "Pm-3m", "share_of_atoms": 0.417, "formation_energy_eV_per_atom": -1.802, "structure_is_from": "the Materials Project"}, {"formula": "CsAuI3", "space_group": "I4/mmm", "share_of_atoms": 0.417, "formation_energy_eV_per_atom": -0.82, "structure_is_from": "the Materials Project"}, {"formula": "CsI3", "space_group": "Pnma", "share_of_atoms": 0.167, "formation_energy_eV_per_atom": -0.954, "structure_is_from": "the Materials Project"}], "energy_above_that_mixture_meV_per_atom": 80}, "structure": {"cell": {"a": 18.97, "b": 6.063, "c": 12.25, "beta": 119.07}, "sites": [["Cs", "4i", 0.2837, 0, 0.7089], ["Cs", "4i", 0.4486, 0, 0.2617], ["Au", "2a", 0, 0, 0], ["I", "2b", 0, 0.5, 0], ["I", "4i", 0.0698, 0, 0.2444], ["I", "4i", 0.2355, 0, 0.9904], ["I", "4i", 0.3457, 0, 0.4527]], "relaxed_in": "r²SCAN+rVV10", "before_relaxation": {"source": "a calculated one from the Alexandria database", "space_group": "C2/m", "cell": {"a": 20.068, "b": 6.163, "c": 12.645, "beta": 119.84}, "sites": [["Cs", "4i", 0.2847, 0, 0.7003], ["Cs", "4i", 0.4496, 0, 0.2626], ["Au", "2a", 0, 0, 0], ["I", "2b", 0, 0.5, 0], ["I", "4i", 0.0658, 0, 0.2404], ["I", "4i", 0.2407, 0, 0.9865], ["I", "4i", 0.3486, 0, 0.45]]}}, "notes_on_the_results": {"notes": ["The states at the Fermi level are averaged over about 0.1 eV. Its bands overlap so little that this average may be what gives it most of them, so they and the Sommerfeld coefficient are only rough.", "Through its 4 I, Au shares corners with 2 Au (Au–I–Au 180°). That count leaves out Cs.", "This is the lowest state found from two collinear starts. The list's distances and energies, per Au, are from rougher runs with fewer k-points, on the structure relaxed from parallel spins. With the two compared states relaxed and with the full k-points, none of them keeps its moments.", "Any gap is under 0.05 eV, as the valence and conduction bands touch or nearly do. They are at most 0.02 eV apart.", "With spin–orbit coupling any gap is at most 0.04 eV.", "Its bands, in r²SCAN+rVV10, touch or overlap only slightly, and that functional can close a real gap."], "on_the_method": {"known_error": "On compounds with a large volume per atom in our tests, it missed measured formation enthalpies by 0.06 eV per atom and volumes by 1.7% on average. Its competing phases and elements may have used any of our builds. Put on one zero, their energies agreed within 0.13 meV per atom in nine of ten, but about one magnetic run in fifty ended in another state."}}, "run_times": {"relaxation_and_ground_state": ["The learned potential PET-MAD, first guess at the structure, which DFT may not use (12 atoms): 15 s on 4 vCPUs (AMD EPYC).", "Our DFT code, r²SCAN+rVV10 single point, 5 runs (12 atoms): from 19 s (36 k-points, light settings) to 50 s (36 k-points, spin-polarised, light settings) on 4 vCPUs (Intel Xeon), summing to 3.0 min.", "Our DFT code, r²SCAN+rVV10 relaxation, 4 runs (12 atoms): from 42 s (144 k-points, 5 steps) to 4.2 min (144 k-points, spin-polarised, 5 steps) on 16 vCPUs, summing to 6.9 min.", "Our DFT code, r²SCAN+rVV10 relaxation (12 atoms, 60 k-points, spin-polarised, 7 steps): 6 s on one H100 GPU.", "Our DFT code, r²SCAN+rVV10 single point with band energies, 2 runs (12 atoms, 108 k-points): 9 s (bands at 15 k-points) and 33 s (bands at 115 k-points) on 16 vCPUs (AMD EPYC).", "Our DFT code, r²SCAN+rVV10 single point with band energies (12 atoms, 108 k-points, bands at 24 k-points): 3 s on one H100 GPU.", "Our DFT code, r²SCAN+rVV10 single point with density of states (12 atoms, 36 k-points, 288-point k-mesh for the density of states): 53 s on 16 vCPUs (Intel Xeon).", "Our DFT code, r²SCAN+rVV10+SOC single point with density of states (12 atoms, 36 k-points, 288-point k-mesh for the density of states): 4.8 min on 16 vCPUs (AMD EPYC).", "Our DFT code, r²SCAN+rVV10+SOC single point with band energies (12 atoms, 36 k-points, bands at 12 k-points): 18 s on 16 vCPUs (AMD EPYC).", "Together these used 3.9 vCPU-hours and 9 s of an H100."]}}